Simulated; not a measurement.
{"material": "Ta₃Au on AlN(0001)", "family": "contacts to nitride semiconductors", "design": {"semiconductor": "AlN", "face": "(0001)", "contact": "Ta3Au"}, "name": "Ta₃Au on AlN(0001)", "semiconductor": "AlN", "semiconductor_face": "(0001)", "contact": "Ta3Au", "contact_structure": "relaxed from COD 1510309", "contact_space_group": "Pm-3n", "spin": "none, so any magnetic order is left out", "terminating_element": null, "segregated_element": null, "method": "Periodic cells of alternating semiconductor and contact, each with two interfaces and its own orientation of the contact, which takes the strain. The learned potential PET-MAD chose each cell's endings and arrangement. Our DFT code then relaxed all but the semiconductor's middle in r²SCAN (PAW, 480 eV). A barrier joins r²SCAN's Fermi level to the bulk's HSE06 band edges through the electrostatic potential in that middle, with spin–orbit coupling in the valence edge. It is the named face's, and the interface energy is the mean of that face's and the opposite one's. The interface energy is against the bulk semiconductor and the strained contact, whose strain energy is the learned potential's, at the chemical potentials given, which are in the middle of any range that is left free, and against the pure element for any added atoms. That with no reservoir has each cell at the potentials that favour it least, of those that the two crystals allow. A relaxation has settled once its forces are under 0.12 eV/Å and the next step promises under 0.03 eV, or once they are under 0.35 eV/Å and two steps have gained under 0.03 eV.", "check_against_measurements": {"summary": "This method failed its comparison with measurements on such contacts. Against published electron barriers of 13 contacts on GaN and AlN, it was 1.16 eV off (root mean square), though studies of n-type and p-type layers differ by more than that among themselves. Within one study, the difference between two contacts was 1.00 eV off, which is worse than the 0.42 eV of predicting none. AlGaN₂, BN, most compounds and interface energies are unchecked. That comparison came before the search was made to favour stoichiometric faces, and a rerun of most of its cases was still worse than predicting none. The calculated gaps of GaN and AlN are 3.15 and 5.61 eV, against a measured 3.43 (Liu et al., MRS Proceedings) and 6.02 (Physical Review B 82, 075208, 2010). So these values are this method's, and aren't known to be a real contact's.", "properties": {}}, "notes": ["with one cell, the barrier is that of the arrangement found, and another search could give a different one", "on this polar face the barrier is rough, as the potential's slope in the semiconductor's middle is followed in a straight line to the face", "every interface is clean and at 0 K; the search lets the outer 3 to 4 Å of each crystal mix, which for a reactive metal can take up most or all of the contact, as that may be only 11 Å thick", "the search is short and can miss the lowest arrangement, and the barriers have no image lowering or band bending", "the k-mesh is shifted to leave out the zone's centre, so states at a band's very edge aren't sampled; a negative barrier means that the Fermi level lies in the band, and its size is rough", "VASP supplied the band edges' small steps from the k-mesh to the true extrema, and the spin–orbit shift", "in choosing the cells, any more or less N than a stoichiometric face has was priced at whichever end of the semiconductor's range of chemical potentials favours it least", "the search could add or remove outer atoms, so the element that meets the contact needn't be the one that usually ends this face"], "electron_barrier_eV": 2.54, "hole_barrier_eV": 3.07, "hse06_band_gap_eV": 5.61, "interface_energy_J_per_m2": 2.1, "interface_energy_with_no_reservoir_J_per_m2": 2.12, "values_are": "means over the cells", "cells_without_a_result": 0, "barrier_standard_error_eV": 0.27, "barrier_standard_error_is": "from the 0.27 eV by which such a contact's cells usually scatter", "chemical_potentials_against_the_elements_eV": {"Al": -1.63, "N": -1.63, "Ta": -0.04, "Au": -0.12}, "cells": [{"contact_face": "(210)", "contact_strains_percent": [6.7, 3.3], "area_angstrom2": 66.8, "formula": "Al72Au13N72Ta35", "electron_barrier_eV": 2.54, "hole_barrier_eV": 3.07, "interface_energy_J_per_m2": 2.1, "rough_electron_barrier_at_the_opposite_face_eV": 1.91, "k_mesh": [6, 2, 1], "largest_force_eV_per_angstrom": 0.106, "relaxation_settled": true, "thickest_mixed_layer_angstrom": 0.0, "contact_atoms": 48, "contact_atoms_over_3.6_angstrom_from_the_semiconductors": 32, "structure_from_the_learned_potential": {"lattice_angstrom": [[0.0, 5.38, 0.0], [-12.424, 0.0, 0.0], [-3.546, 0.561, 35.968]], "species": ["Ta", "Ta", "Au", "Ta", "Ta", "Ta", "Ta", "Au", "Au", "Ta", "Ta", "Ta", "Ta", "Ta", "Ta", "N", "N", "N", "N", "N", "N", "N", "N", "Al", "Al", "Al", "Al", "Al", "Al", "Al", "Al", "N", "N", "N", "N", "N", "N", "N", "N", "Al", "Al", "Al", "Al", "Al", "Al", "Al", "Al", "N", "N", "N", "N", "N", "N", "N", "N", "Al", "Al", "Al", "Al", "Al", "Al", "Al", "Al", "N", "N", "N", "N", "N", "N", "N", "N", "Al", "Al", "Al", "Al", "Al", "Al", "Al", "Al", "N", "N", "N", "N", "N", "N", "N", "N", "Al", "Al", "Al", "Al", "Al", "Al", "Al", "Al", "N", "N", "N", "N", "N", "N", "N", "N", "Al", "Al", "Al", "Al", "Al", "Al", "Al", "Al", "N", "N", "N", "N", "N", "N", "N", "N", "Al", "Al", "Al", "Al", "Al", "Al", "Al", "Al", "N", "N", "N", "N", "N", "N", "N", "N", "Al", "Al", "Al", "Al", "Al", "Al", "Al", "Al", "N", "N", "N", "N", "N", "N", "N", "N", "Al", "Al", "Al", "Al", "Al", "Al", "Al", "Al", "Au", "Ta", "Au", "Ta", "Au", "Ta", "Ta", "Ta", "Au", "Ta", "Ta", "Au", "Ta", "Ta", "Ta", "Ta", "Au", "Ta", "Ta", "Ta", "Ta", "Au", "Ta", "Ta", "Au", "Ta", "Ta", "Ta", "Ta", "Au", "Ta", "Ta", "Au"], "cartesian_positions_angstrom": [[-1.305, 3.935, -14.981], [-6.174, 2.467, -14.413], [-0.134, 1.176, -14.523], [-6.293, 5.141, -14.339], [-9.602, 1.189, -14.301], [-3.197, 1.164, -14.286], [-11.303, 3.855, -13.769], [-3.763, 3.842, -13.285], [-7.651, 1.264, -12.439], [-1.36, 2.61, -12.344], [-8.964, 3.98, -12.336], [-1.396, 5.339, -12.231], [-11.055, 1.118, -12.03], [-4.657, 0.995, -12.019], [-6.226, 3.77, -11.85], [-9.386, 5.319, -10.425], [-3.058, 0.065, -10.36], [-0.049, 0.034, -10.342], [-10.862, 2.571, -10.313], [-4.718, 2.643, -10.322], [-6.112, 5.333, -10.262], [-7.737, 2.779, -10.267], [-1.555, 2.751, -10.253], [-10.937, 4.396, -9.774], [-9.286, 1.782, -9.704], [-3.094, 1.831, -9.67], [-4.54, 4.448, -9.646], [-0.031, 1.801, -9.628], [-7.804, 4.548, -9.627], [-6.233, 1.768, -9.622], [-1.561, 4.511, -9.6], [-10.883, 4.47, -7.859], [-9.305, 1.777, -7.824], [-3.109, 1.802, -7.793], [-4.631, 4.473, -7.783], [-7.771, 4.501, -7.78], [-0.01, 1.794, -7.771], [-6.217, 1.784, -7.77], [-1.556, 4.494, -7.757], [-10.865, 2.688, -7.192], [-9.341, 5.374, -7.179], [-12.41, -0.003, -7.165], [-7.772, 2.688, -7.17], [-6.203, 5.371, -7.16], [-4.658, 2.685, -7.153], [-1.558, 2.692, -7.147], [-3.103, 0.014, -7.142], [-9.326, -0.002, -5.297], [-10.866, 2.69, -5.304], [-6.21, 5.375, -5.284], [-7.769, 2.688, -5.291], [-3.106, 5.384, -5.272], [-4.66, 2.689, -5.279], [0.006, -0.002, -5.286], [-1.555, 2.69, -5.275], [-10.87, 4.478, -4.668], [0.004, 1.794, -4.673], [-7.769, 4.482, -4.673], [-9.321, 1.791, -4.673], [-4.659, 4.482, -4.663], [-6.215, 1.791, -4.669], [-1.55, 4.485, -4.666], [-3.107, 1.796, -4.66], [-10.871, 4.483, -2.781], [0.0, 1.793, -2.781], [-7.765, 4.483, -2.781], [-9.318, 1.793, -2.781], [-4.659, 4.483, -2.781], [-6.212, 1.793, -2.781], [-1.553, 4.483, -2.781], [-3.106, 1.793, -2.781], [-9.318, 0.0, -2.193], [-10.871, 2.69, -2.193], [-6.212, 5.38, -2.193], [-7.765, 2.69, -2.193], [-3.106, 5.38, -2.193], [-4.659, 2.69, -2.193], [0.0, 0.0, -2.193], [-1.553, 2.69, -2.193], [-9.318, 0.0, -0.294], [-10.871, 2.69, -0.294], [-6.212, 5.38, -0.294], [-7.765, 2.69, -0.294], [-3.106, 5.38, -0.294], [-4.659, 2.69, -0.294], [0.0, 0.0, -0.294], [-1.553, 2.69, -0.294], [-10.871, 4.483, 0.294], [0.0, 1.793, 0.294], [-7.765, 4.483, 0.294], [-9.318, 1.793, 0.294], [-4.659, 4.483, 0.294], [-6.212, 1.793, 0.294], [-1.553, 4.483, 0.294], [-3.106, 1.793, 0.294], [-10.871, 4.483, 2.193], [0.0, 1.793, 2.193], [-7.765, 4.483, 2.193], [-9.318, 1.793, 2.193], [-4.659, 4.483, 2.193], [-6.212, 1.793, 2.193], [-1.553, 4.483, 2.193], [-3.106, 1.793, 2.193], [-9.318, 0.0, 2.781], [-10.871, 2.69, 2.781], [-6.212, 5.38, 2.781], [-7.765, 2.69, 2.781], [-3.106, 5.38, 2.781], [-4.659, 2.69, 2.781], [0.0, 0.0, 2.781], [-1.553, 2.69, 2.781], [-9.305, -0.003, 4.686], [-10.867, 2.683, 4.684], [-6.212, 5.387, 4.704], [-7.753, 2.694, 4.695], [-3.114, 5.382, 4.698], [-4.664, 2.693, 4.705], [-0.006, -0.003, 4.681], [-1.563, 2.687, 4.678], [-10.867, 4.485, 5.227], [-0.011, 1.796, 5.237], [-7.755, 4.481, 5.278], [-9.303, 1.792, 5.248], [-4.666, 4.487, 5.282], [-6.21, 1.796, 5.293], [-1.561, 4.474, 5.249], [-3.11, 1.797, 5.272], [-10.866, 4.49, 7.121], [-0.016, 1.799, 7.142], [-1.558, 4.465, 7.159], [-9.298, 1.79, 7.159], [-3.105, 1.801, 7.199], [-4.671, 4.492, 7.212], [-7.755, 4.477, 7.215], [-6.209, 1.801, 7.244], [-10.87, 2.692, 7.651], [-0.002, -0.0, 7.662], [-9.328, 5.378, 7.71], [-3.094, 5.377, 7.735], [-1.549, 2.687, 7.755], [-4.645, 2.705, 7.782], [-7.777, 2.687, 7.79], [-6.217, 0.005, 7.803], [-10.866, 2.694, 9.53], [-12.418, 0.012, 9.556], [-3.051, 5.361, 9.635], [-9.375, 5.369, 9.625], [-4.612, 2.724, 9.731], [-1.526, 2.677, 9.755], [-6.234, 0.024, 9.773], [-7.812, 2.686, 9.773], [-10.912, 4.447, 10.158], [-12.333, 1.773, 10.2], [-9.417, 1.754, 10.248], [-1.492, 4.506, 10.266], [-3.088, 1.748, 10.306], [-4.615, 4.543, 10.31], [-7.858, 4.512, 10.303], [-6.178, 1.858, 10.308], [-12.116, 4.542, 12.454], [-7.768, 2.589, 12.453], [-3.737, 0.544, 12.552], [-6.445, 0.113, 12.497], [-10.693, 1.952, 12.605], [-4.893, 3.085, 12.795], [-1.139, 1.866, 12.791], [-9.336, 4.889, 12.968], [-2.095, 4.204, 13.847], [-7.289, 4.23, 14.681], [-8.905, 1.647, 14.83], [-5.939, 1.612, 14.953], [-2.683, 1.659, 14.891], [-12.165, 0.45, 15.021], [-12.071, 3.091, 15.022], [-4.649, 4.384, 15.32], [-9.772, 4.394, 16.007], [-2.27, 4.462, 16.633], [-10.354, 1.693, 17.103], [-7.235, 0.321, 17.197], [-7.251, 3.004, 17.191], [-1.008, 1.789, 17.181], [-4.042, 1.721, 17.12], [-12.236, 4.456, 17.737], [-4.746, 4.395, 18.193], [-9.798, 4.359, 18.844], [-5.573, 1.717, 19.311], [-2.268, 0.397, 19.373], [-2.294, 3.094, 19.396], [-8.588, 1.631, 19.374], [-11.645, 1.747, 19.449], [-7.31, 4.352, 19.882], [-12.307, 4.43, 20.646]]}, "structure_relaxed_in_r2scan": {"lattice_angstrom": [[0.0, 5.38, 0.0], [-12.424, 0.0, 0.0], [-3.492, 0.431, 36.044]], "species": ["Ta", "Ta", "Au", "Ta", "Ta", "Ta", "Ta", "Au", "Au", "Ta", "Ta", "Ta", "Ta", "Ta", "Ta", "N", "N", "N", "N", "N", "N", "N", "N", "Al", "Al", "Al", "Al", "Al", "Al", "Al", "Al", "N", "N", "N", "N", "N", "N", "N", "N", "Al", "Al", "Al", "Al", "Al", "Al", "Al", "Al", "N", "N", "N", "N", "N", "N", "N", "N", "Al", "Al", "Al", "Al", "Al", "Al", "Al", "Al", "N", "N", "N", "N", "N", "N", "N", "N", "Al", "Al", "Al", "Al", "Al", "Al", "Al", "Al", "N", "N", "N", "N", "N", "N", "N", "N", "Al", "Al", "Al", "Al", "Al", "Al", "Al", "Al", "N", "N", "N", "N", "N", "N", "N", "N", "Al", "Al", "Al", "Al", "Al", "Al", "Al", "Al", "N", "N", "N", "N", "N", "N", "N", "N", "Al", "Al", "Al", "Al", "Al", "Al", "Al", "Al", "N", "N", "N", "N", "N", "N", "N", "N", "Al", "Al", "Al", "Al", "Al", "Al", "Al", "Al", "N", "N", "N", "N", "N", "N", "N", "N", "Al", "Al", "Al", "Al", "Al", "Al", "Al", "Al", "Au", "Ta", "Au", "Ta", "Au", "Ta", "Ta", "Ta", "Au", "Ta", "Ta", "Au", "Ta", "Ta", "Ta", "Ta", "Au", "Ta", "Ta", "Ta", "Ta", "Au", "Ta", "Ta", "Au", "Ta", "Ta", "Ta", "Ta", "Au", "Ta", "Ta", "Au"], "cartesian_positions_angstrom": [[-1.328, 4.097, -14.984], [-6.157, 2.652, -14.425], [-0.214, 1.358, -14.514], [-6.267, 5.298, -14.354], [-9.643, 1.338, -14.307], [-3.216, 1.289, -14.293], [-11.282, 4.052, -13.779], [-3.772, 3.982, -13.315], [-7.677, 1.465, -12.491], [-1.405, 2.789, -12.3], [-8.971, 4.231, -12.368], [-1.485, 5.51, -12.168], [-11.18, 1.564, -12.143], [-4.668, 1.055, -12.007], [-6.249, 3.863, -11.872], [-9.343, 5.296, -10.395], [-3.065, 0.095, -10.316], [-0.089, 0.036, -10.293], [-10.876, 2.588, -10.261], [-4.714, 2.654, -10.268], [-6.112, 5.351, -10.226], [-7.72, 2.752, -10.166], [-1.582, 2.746, -10.194], [-10.94, 4.438, -9.812], [-9.277, 1.763, -9.741], [-3.111, 1.842, -9.634], [-4.547, 4.457, -9.658], [-0.051, 1.792, -9.628], [-7.787, 4.522, -9.621], [-6.23, 1.775, -9.611], [-1.574, 4.514, -9.594], [-10.883, 4.478, -7.845], [-9.312, 1.771, -7.812], [-3.108, 1.8, -7.741], [-4.629, 4.474, -7.759], [-7.766, 4.501, -7.744], [-0.014, 1.796, -7.744], [-6.206, 1.78, -7.728], [-1.561, 4.49, -7.724], [-10.861, 2.691, -7.218], [-9.341, 5.376, -7.19], [-12.409, -0.003, -7.178], [-7.775, 2.681, -7.192], [-6.2, 5.369, -7.16], [-4.659, 2.688, -7.15], [-1.555, 2.693, -7.144], [-3.104, 0.011, -7.139], [-9.326, -0.003, -5.285], [-10.865, 2.692, -5.299], [-6.208, 5.372, -5.266], [-7.77, 2.686, -5.284], [-3.106, 5.382, -5.254], [-4.66, 2.69, -5.259], [0.008, -0.004, -5.277], [-1.552, 2.69, -5.256], [-10.868, 4.477, -4.68], [0.009, 1.793, -4.686], [-7.77, 4.479, -4.687], [-9.321, 1.791, -4.687], [-4.659, 4.482, -4.668], [-6.218, 1.791, -4.682], [-1.547, 4.486, -4.675], [-3.106, 1.796, -4.668], [-10.871, 4.483, -2.781], [0.0, 1.793, -2.781], [-7.765, 4.483, -2.781], [-9.318, 1.793, -2.781], [-4.659, 4.483, -2.781], [-6.212, 1.793, -2.781], [-1.553, 4.483, -2.781], [-3.106, 1.793, -2.781], [-9.318, 0.0, -2.193], [-10.871, 2.69, -2.193], [-6.212, 5.38, -2.193], [-7.765, 2.69, -2.193], [-3.106, 5.38, -2.193], [-4.659, 2.69, -2.193], [0.0, 0.0, -2.193], [-1.553, 2.69, -2.193], [-9.318, 0.0, -0.294], [-10.871, 2.69, -0.294], [-6.212, 5.38, -0.294], [-7.765, 2.69, -0.294], [-3.106, 5.38, -0.294], [-4.659, 2.69, -0.294], [0.0, 0.0, -0.294], [-1.553, 2.69, -0.294], [-10.871, 4.483, 0.294], [0.0, 1.793, 0.294], [-7.765, 4.483, 0.294], [-9.318, 1.793, 0.294], [-4.659, 4.483, 0.294], [-6.212, 1.793, 0.294], [-1.553, 4.483, 0.294], [-3.106, 1.793, 0.294], [-10.871, 4.483, 2.193], [0.0, 1.793, 2.193], [-7.765, 4.483, 2.193], [-9.318, 1.793, 2.193], [-4.659, 4.483, 2.193], [-6.212, 1.793, 2.193], [-1.553, 4.483, 2.193], [-3.106, 1.793, 2.193], [-9.318, 0.0, 2.781], [-10.871, 2.69, 2.781], [-6.212, 5.38, 2.781], [-7.765, 2.69, 2.781], [-3.106, 5.38, 2.781], [-4.659, 2.69, 2.781], [0.0, 0.0, 2.781], [-1.553, 2.69, 2.781], [-9.308, -0.004, 4.676], [-10.868, 2.68, 4.673], [-6.215, 5.384, 4.69], [-7.758, 2.691, 4.682], [-3.114, 5.379, 4.684], [-4.664, 2.691, 4.691], [-0.006, -0.006, 4.671], [-1.562, 2.684, 4.667], [-10.868, 4.48, 5.245], [-0.01, 1.792, 5.252], [-7.759, 4.478, 5.29], [-9.306, 1.79, 5.266], [-4.667, 4.485, 5.288], [-6.214, 1.795, 5.299], [-1.562, 4.472, 5.26], [-3.11, 1.793, 5.281], [-10.869, 4.477, 7.124], [-0.015, 1.793, 7.14], [-1.561, 4.46, 7.15], [-9.302, 1.786, 7.161], [-3.106, 1.793, 7.188], [-4.672, 4.49, 7.195], [-7.76, 4.474, 7.204], [-6.216, 1.801, 7.218], [-10.872, 2.682, 7.701], [-0.005, -0.009, 7.695], [-9.332, 5.37, 7.748], [-3.095, 5.368, 7.761], [-1.551, 2.683, 7.786], [-4.651, 2.699, 7.794], [-7.777, 2.686, 7.822], [-6.22, 0.007, 7.816], [-10.872, 2.682, 9.566], [-12.422, 0.004, 9.559], [-3.061, 5.351, 9.642], [-9.372, 5.365, 9.635], [-4.619, 2.713, 9.704], [-1.537, 2.679, 9.739], [-6.227, 0.034, 9.739], [-7.804, 2.692, 9.767], [-10.913, 4.444, 10.217], [-12.357, 1.76, 10.235], [-9.4, 1.749, 10.294], [-1.489, 4.5, 10.315], [-3.095, 1.746, 10.308], [-4.64, 4.527, 10.319], [-7.844, 4.524, 10.342], [-6.175, 1.857, 10.353], [-12.141, 4.572, 12.482], [-7.759, 2.579, 12.528], [-3.735, 0.566, 12.545], [-6.452, 0.091, 12.592], [-10.683, 1.972, 12.639], [-4.833, 3.171, 12.906], [-1.12, 1.903, 12.856], [-9.329, 4.866, 13.081], [-2.055, 4.322, 13.912], [-7.246, 4.213, 14.758], [-8.947, 1.69, 14.89], [-5.92, 1.576, 14.995], [-2.738, 1.749, 14.918], [-12.152, 0.516, 15.06], [-12.048, 3.144, 15.043], [-4.603, 4.348, 15.415], [-9.728, 4.482, 16.092], [-2.224, 4.534, 16.691], [-10.336, 1.771, 17.176], [-7.228, 0.374, 17.238], [-7.194, 3.049, 17.236], [-0.986, 1.877, 17.232], [-4.002, 1.782, 17.196], [-12.208, 4.539, 17.755], [-4.739, 4.464, 18.273], [-9.784, 4.394, 18.91], [-5.571, 1.738, 19.352], [-2.244, 0.442, 19.456], [-2.32, 3.14, 19.467], [-8.569, 1.687, 19.43], [-11.625, 1.753, 19.513], [-7.3, 4.41, 19.917], [-12.263, 4.433, 20.658]]}}], "run_times": ["structure search with the learned potential PET-MAD (192 atoms): 1,161 s on 16 vCPUs (AMD EPYC).", "r²SCAN relaxation in our DFT code (192 atoms): 514 s on 16 vCPUs (AMD EPYC).", "r²SCAN single point in our DFT code (192 atoms): 589 s on 16 vCPUs (AMD EPYC)."]}